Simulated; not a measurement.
{"formula": "Hf3Cu2Ga4", "space_group": "Cm", "property": "Bader charges", "method": {"name": "r²SCAN, with Bader's analysis of the density", "program": "our DFT code", "known_error": "In our tests on over 100 crystals, our DFT code's and VASP's mean charges of an element differed by 0.01 e in the median, and by about 0.3 e at most, in perchlorates, where our DFT code's match a calculation with all the electrons."}, "notes": ["Sites are numbered by element in the order of the structure's list, and are given only where an element's atoms differ by 0.05 e or more.", "A Bader charge is not an oxidation state: in a salt it's usually smaller, and in an alloy it also counts how the atoms share the space.", "Our own script averages the atoms' charges, and gives any maximum of the density on a bond between two like atoms of a non-metal or metalloid to those atoms.", "Electrons between the atoms, as in an electride, count as an atom's unless the density has a maximum there.", "The values leave out spin–orbit coupling."], "structure": {"cell": {"a": 9.78, "b": 4.093, "c": 14.855, "beta": 101.17}, "sites": [["Hf", "2a", 0, 0, 0], ["Hf", "2a", 0.109, 0, 0.8101], ["Hf", "2a", 0.3314, 0, 0.6704], ["Hf", "2a", 0.4444, 0, 0.4743], ["Hf", "2a", 0.666, 0, 0.3368], ["Hf", "2a", 0.7772, 0, 0.1399], ["Cu", "2a", 0.0212, 0, 0.6096], ["Cu", "2a", 0.3533, 0, 0.2741], ["Cu", "2a", 0.4317, 0, 0.8677], ["Cu", "2a", 0.6781, 0, 0.9414], ["Ga", "2a", 0.1125, 0, 0.1978], ["Ga", "2a", 0.1501, 0, 0.4724], ["Ga", "2a", 0.2891, 0, 0.9972], ["Ga", "2a", 0.4816, 0, 0.1372], ["Ga", "2a", 0.6201, 0, 0.6731], ["Ga", "2a", 0.7799, 0, 0.5339], ["Ga", "2a", 0.8208, 0, 0.809], ["Ga", "2a", 0.9533, 0, 0.3351]], "relaxed_in": "r²SCAN", "starting_structure": "a calculated one from the Materials Project"}, "values": {"mean_charges_e": {"Hf": 1.42, "Cu": -0.73, "Ga": -0.7}, "charges_of_unlike_sites_e": {"Hf1": 1.44, "Hf2": 1.49, "Hf3": 1.43, "Hf4": 1.4, "Hf5": 1.38, "Hf6": 1.41, "Ga1": -0.69, "Ga2": -0.76, "Ga3": -0.64, "Ga4": -0.74, "Ga5": -0.73, "Ga6": -0.68, "Ga7": -0.72, "Ga8": -0.67}, "mean_basin_volumes_Å3": {"Hf": 15.1, "Cu": 15.3, "Ga": 17.5}}, "ground_state": {"method": "r²SCAN", "program": "our DFT code", "energy_above_hull_meV_per_atom": 19, "magnetic_order": "none"}, "run_times": {"this_property": ["Our DFT code, r²SCAN single point with Bader charges (18 atoms, 400 k-points): 2.5 min on 16 vCPUs (Intel Xeon)."]}}